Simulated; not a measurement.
{"formula": "Ba6Ca2Ru3TaO18", "space_group": "Cm", "property": "band gap", "method": {"name": "HSE06, without phonons or spin–orbit coupling", "program": "dft", "known_error": "In our one test on a magnet of a 4d or 5d metal HSE06's gap was about 2 eV wider than the measured one, and in 44 magnetic insulators of 3d metals it missed by 0.7 eV on average."}, "notes": ["Whether the gap is direct is judged in the zone of the magnetic cell, which is twice as large as the crystal's primitive cell and folds its bands.", "Excitations within a partly filled d shell can absorb light far below this gap.", "Spin–orbit coupling, which is left out, may change this gap.", "The remaining notes are on the crystal's structure and ground state.", "The magnetic orders were compared without spin–orbit coupling, which is strong on Ru, and can change which is lowest.", "r²SCAN can choose the wrong magnetic order, or give one to a crystal that really has none."], "structure": {"cell": {"a": 10.288, "b": 5.931, "c": 14.692, "beta": 91.18}, "sites": [["Ba", "2a", 0, 0, 0], ["Ba", "2a", 0.0059, 0, 0.6961], ["Ba", "2a", 0.3299, 0, 0.5013], ["Ba", "2a", 0.3372, 0, 0.1903], ["Ba", "2a", 0.6626, 0, 0.3378], ["Ba", "2a", 0.6723, 0, 0.8434], ["Ca", "2a", 0.6689, 0, 0.0904], ["Ca", "2a", 0.6687, 0, 0.5929], ["Ru", "2a", 0.0071, 0, 0.2463], ["Ru", "2a", 0.3301, 0, 0.9331], ["Ru", "2a", 0.3441, 0, 0.7501], ["Ta", "2a", 0.9926, 0, 0.4369], ["O", "2a", 0.1484, 0, 0.3483], ["O", "2a", 0.1878, 0, 0.8324], ["O", "2a", 0.4775, 0, 0.0105], ["O", "2a", 0.5065, 0, 0.6928], ["O", "2a", 0.8231, 0, 0.486], ["O", "2a", 0.861, 0, 0.1671], ["O", "4b", 0.0615, 0.2399, 0.5073], ["O", "4b", 0.0932, 0.2325, 0.1833], ["O", "4b", 0.2448, 0.2333, 0.9951], ["O", "4b", 0.2745, 0.2317, 0.6755], ["O", "4b", 0.4115, 0.2257, 0.8453], ["O", "4b", 0.4261, 0.2756, 0.3328]], "relaxed_in": "r²SCAN", "starting_structure": "a calculated one from the Materials Project"}, "values": {"band_gap_eV": 2.59, "gap_type": "indirect", "least_direct_gap_eV": 2.72, "band_gap_with_spin_orbit_eV": null}, "ground_state": {"method": "r²SCAN", "program": "dft", "energy_above_hull_meV_per_atom": 10, "band_gap_eV": 1.28, "band_gap_with_spin_orbit_eV": 1.26, "magnetic_order": "antiferromagnetic"}, "notes_on_the_results": {"notes": ["HSE06 with spin–orbit coupling isn't set up here for magnets. The change that the coupling makes in r²SCAN would leave a gap of 2.58 eV, but what it does to this partly filled shell there needn't hold in HSE06.", "The remaining notes are on the crystal's structure and ground state.", "The crystal's relaxation began in space group P3m1 with 30 atoms in the primitive cell, and didn't keep that symmetry."]}, "run_times": {"this_property": ["HSE06 single point with band energies (60 atoms, 6 k-points, bands at 4 k-points, spin-polarised): 21 min on 32 vCPUs (AMD EPYC)."]}}